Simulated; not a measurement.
{"material": "Al₀.₀₆₂₅Ga₀.₉₃₇₅As₀.₅P₀.₀₆₂₅Sb₀.₄₃₇₅/MgS₀.₀₆₂₅Se₀.₉₃₇₅ on InP(110)", "family": "junctions between semiconductors of different families", "design": {"substrate": "InP", "face": "110", "first": "Al0.0625Ga0.9375As0.5P0.0625Sb0.4375", "second": "MgS0.0625Se0.9375"}, "junction": "Al₀.₀₆₂₅Ga₀.₉₃₇₅As₀.₅P₀.₀₆₂₅Sb₀.₄₃₇₅/MgS₀.₀₆₂₅Se₀.₉₃₇₅ on InP(110)", "substrate": "InP", "face": "110", "method": "VASP. Each layer is strained to the substrate's lattice and relaxed in r²SCAN+rVV10. Its band edges are HSE06's, plus the shift that spin–orbit coupling gives the valence edge in r²SCAN. A superlattice of the two, relaxed in r²SCAN, lines them up. An alloy's conduction edge is the centre of its lowest unfolded valley. Its valence edge comes from the centre of its cell's three top levels, split again by the standard three-band formula, with its parents' calculated splitting under this strain and the cell's own strength of spin–orbit coupling.", "check_against_measurements": {"summary": "Against 14 measured junctions between families, the barrier for holes missed by 0.38 eV on average and by up to 0.75. Ten have germanium or its tin alloy as one side, six of them from one laboratory, and all ten steps came out too large in size. Only two join a III–V to a II–VI, and both came out about 0.2 eV too small. The other two, with silicon and copper chloride, came out 0.6 eV too small, and silicon-rich layers were left out of these rules after that was seen. Ten were measured on (001), where the offset depends on the interface's make-up, and all were calculated on (110). Barriers for electrons missed by 0.34 on average, their changes were no better than predicting none, and the gaps weren't scored.", "properties": {"barrier for holes": {"bar": "missed, with values 0.38 eV off on average against a bar of 0.34, though its error in a change is 0.17 where predicting no change has 0.49", "least_change_taken_as_resolved": "0.65 eV"}}, "failed": {"barrier for electrons": "an error in a change of 0.34 eV, against a bar of 0.17 and 0.33 for predicting no change"}}, "limits": "The atoms are at rest and the interfaces abrupt. Each layer is taken as coherent and uniform, whether or not it could be grown so. This method's gaps are mostly too small, by up to about 0.3 eV in cubic III–V compounds, 0.5 in cubic II–VI ones and 0.9 in ZnO, so it can close a narrow gap that is really open. Real interfaces between families mix and dope each other, which is left out. Against the centre of the top levels in cells of 256 atoms, in r²SCAN without spin–orbit coupling, an alloy's valence edge was mostly within 0.04 eV, but up to 0.12 too low in alloys of very unlike anions, whose highest, partly localised level lay up to 0.18 above it. The small cell also mixes the valleys, so the conduction edge can lie 0.3 eV above the cell's lowest level, and is then uncertain by about 0.1.", "definition": "A barrier is the step in energy that a carrier meets in passing from the first layer into the second, as the mean of the superlattice's two interfaces. For electrons it is the second layer's conduction edge less the first's, and for holes the first layer's valence edge less the second's.", "barriers_eV": {"HSE06": {"electrons": 0.437, "holes": 2.351}, "HSE06 with spin–orbit coupling": {"electrons": 0.437, "holes": 2.376}}, "alignment_as_calculated": "of type I, with both carriers in the first layer, though its smaller barrier is near enough to zero for the method's error to change the type", "first_layer": {"material": "Al0.0625Ga0.9375As0.5P0.0625Sb0.4375", "cell": "one special quasirandom structure of 32 atoms", "unstrained_a_by_Vegards_law_A": 5.84, "mean_strain_in_plane_percent": 0.77, "strain_along_growth_axis_percent": -0.31, "mean_tensile_stress_in_plane_GPa": 1.1, "mean_bond_lengths_A": {"Al–As": 2.451, "Al–Sb": 2.644, "Ga–As": 2.485, "Ga–P": 2.432, "Ga–Sb": 2.624}, "band_gap_eV": {"HSE06": 0.88, "HSE06 with spin–orbit coupling": 0.743}, "HSE06_valleys_above_conduction_edge_eV": {"Γ": [0.0], "L": [0.32, 0.34, 0.42, 0.43], "Δ": [0.72, 0.72, 0.7], "X": [0.8, 0.81, 0.74]}, "splitting_of_top_two_valence_bands_from_its_parents_under_this_strain_eV": 0.059, "small_cells_own_highest_level_above_the_valence_edge_eV": 0.03, "structure_before_relaxing": {"cell_A": [[8.323, 0.0, 0.0], [0.0, 11.77, 0.0], [0.0, 0.0, 8.221]], "symbols": ["Al", "Sb", "Ga", "As", "Ga", "As", "Ga", "As", "Ga", "Sb", "Ga", "As", "Ga", "P", "Ga", "Sb", "Ga", "As", "Ga", "As", "Ga", "As", "Ga", "Sb", "Ga", "Sb", "Ga", "Sb", "Ga", "As", "Ga", "Sb"], "positions_A": [[0.0, 0.0, 1.028], [0.0, 1.471, 3.083], [2.081, 2.942, 3.083], [2.081, 4.414, 1.028], [0.0, 0.0, 5.138], [0.0, 1.471, 7.193], [2.081, 2.942, 7.193], [2.081, 4.414, 5.138], [0.0, 5.885, 1.028], [0.0, 7.356, 3.083], [2.081, 8.828, 3.083], [2.081, 10.299, 1.028], [0.0, 5.885, 5.138], [0.0, 7.356, 7.193], [2.081, 8.828, 7.193], [2.081, 10.299, 5.138], [4.161, 0.0, 1.028], [4.161, 1.471, 3.083], [6.242, 2.942, 3.083], [6.242, 4.414, 1.028], [4.161, 0.0, 5.138], [4.161, 1.471, 7.193], [6.242, 2.942, 7.193], [6.242, 4.414, 5.138], [4.161, 5.885, 1.028], [4.161, 7.356, 3.083], [6.242, 8.828, 3.083], [6.242, 10.299, 1.028], [4.161, 5.885, 5.138], [4.161, 7.356, 7.193], [6.242, 8.828, 7.193], [6.242, 10.299, 5.138]]}, "structure_after_relaxing": {"cell_A": [[8.323, 0.0, 0.0], [0.0, 11.77, 0.0], [0.0, 0.0, 8.234]], "symbols": ["Al", "Sb", "Ga", "As", "Ga", "As", "Ga", "As", "Ga", "Sb", "Ga", "As", "Ga", "P", "Ga", "Sb", "Ga", "As", "Ga", "As", "Ga", "As", "Ga", "Sb", "Ga", "Sb", "Ga", "Sb", "Ga", "As", "Ga", "Sb"], "positions_A": [[0.119, -0.01, 0.91], [0.019, 1.517, 3.063], [2.145, 3.063, 3.088], [2.088, 4.404, 0.982], [-0.001, 0.101, 5.266], [0.033, 1.535, 7.245], [2.087, 2.951, 7.213], [2.087, 4.405, 5.203], [0.007, 5.803, 0.908], [0.038, 7.318, 3.069], [2.082, 8.938, 2.967], [2.097, 10.31, 0.947], [0.108, 5.895, 5.292], [0.036, 7.289, 7.245], [2.055, 8.698, 7.288], [2.09, 10.321, 5.19], [4.064, 0.062, 0.993], [4.123, 1.536, 3.049], [6.154, 2.976, 2.975], [6.234, 4.402, 0.966], [4.156, 0.171, 5.166], [4.132, 1.532, 7.233], [6.238, 2.855, 7.297], [6.234, 4.411, 5.187], [4.157, 5.776, 0.927], [4.124, 7.312, 3.065], [6.241, 8.824, 3.096], [6.234, 10.305, 0.973], [4.051, 5.872, 5.26], [4.133, 7.298, 7.242], [6.279, 8.596, 7.216], [6.23, 10.315, 5.217]]}}, "second_layer": {"material": "MgS0.0625Se0.9375", "cell": "one special quasirandom structure of 32 atoms", "unstrained_a_by_Vegards_law_A": 5.916, "mean_strain_in_plane_percent": -0.52, "strain_along_growth_axis_percent": 0.41, "mean_tensile_stress_in_plane_GPa": -0.4, "mean_bond_lengths_A": {"Mg–S": 2.47, "Mg–Se": 2.562}, "band_gap_eV": {"HSE06": 3.668, "HSE06 with spin–orbit coupling": 3.556}, "HSE06_valleys_above_conduction_edge_eV": {"Γ": [0.0], "X": [0.61, 0.61, 0.6], "Δ": [0.8, 0.8, 0.79], "L": [1.65, 1.65, 1.6, 1.6]}, "splitting_of_top_two_valence_bands_from_its_parents_under_this_strain_eV": 0.033, "small_cells_own_highest_level_above_the_valence_edge_eV": 0.001, "structure_before_relaxing": {"cell_A": [[8.323, 0.0, 0.0], [0.0, 11.77, 0.0], [0.0, 0.0, 8.393]], "symbols": ["Mg", "S", "Mg", "Se", "Mg", "Se", "Mg", "Se", "Mg", "Se", "Mg", "Se", "Mg", "Se", "Mg", "Se", "Mg", "Se", "Mg", "Se", "Mg", "Se", "Mg", "Se", "Mg", "Se", "Mg", "Se", "Mg", "Se", "Mg", "Se"], "positions_A": [[0.0, 0.0, 1.049], [0.0, 1.471, 3.147], [2.081, 2.942, 3.147], [2.081, 4.414, 1.049], [0.0, 0.0, 5.246], [0.0, 1.471, 7.344], [2.081, 2.942, 7.344], [2.081, 4.414, 5.246], [0.0, 5.885, 1.049], [0.0, 7.356, 3.147], [2.081, 8.828, 3.147], [2.081, 10.299, 1.049], [0.0, 5.885, 5.246], [0.0, 7.356, 7.344], [2.081, 8.828, 7.344], [2.081, 10.299, 5.246], [4.161, 0.0, 1.049], [4.161, 1.471, 3.147], [6.242, 2.942, 3.147], [6.242, 4.414, 1.049], [4.161, 0.0, 5.246], [4.161, 1.471, 7.344], [6.242, 2.942, 7.344], [6.242, 4.414, 5.246], [4.161, 5.885, 1.049], [4.161, 7.356, 3.147], [6.242, 8.828, 3.147], [6.242, 10.299, 1.049], [4.161, 5.885, 5.246], [4.161, 7.356, 7.344], [6.242, 8.828, 7.344], [6.242, 10.299, 5.246]]}, "structure_after_relaxing": {"cell_A": [[8.323, 0.0, 0.0], [0.0, 11.77, 0.0], [0.0, 0.0, 8.401]], "symbols": ["Mg", "S", "Mg", "Se", "Mg", "Se", "Mg", "Se", "Mg", "Se", "Mg", "Se", "Mg", "Se", "Mg", "Se", "Mg", "Se", "Mg", "Se", "Mg", "Se", "Mg", "Se", "Mg", "Se", "Mg", "Se", "Mg", "Se", "Mg", "Se"], "positions_A": [[0.0, 0.079, 1.11], [-0.0, 1.465, 3.155], [2.011, 2.893, 3.16], [2.071, 4.378, 1.066], [-0.0, 0.043, 5.182], [0.0, 1.456, 7.338], [2.077, 2.946, 7.347], [2.066, 4.397, 5.238], [0.0, 5.871, 1.045], [0.0, 7.35, 3.139], [2.082, 8.833, 3.147], [2.067, 10.324, 1.06], [0.0, 5.909, 5.253], [-0.0, 7.356, 7.359], [2.08, 8.845, 7.361], [2.072, 10.306, 5.244], [4.161, 0.023, 1.055], [4.161, 1.484, 3.156], [6.311, 2.893, 3.16], [6.251, 4.378, 1.066], [4.161, 0.013, 5.249], [4.161, 1.472, 7.347], [6.246, 2.946, 7.347], [6.257, 4.397, 5.238], [4.161, 5.86, 1.053], [4.161, 7.344, 3.142], [6.241, 8.833, 3.147], [6.256, 10.324, 1.061], [4.161, 5.869, 5.237], [4.161, 7.342, 7.35], [6.243, 8.844, 7.361], [6.25, 10.306, 5.244]]}}, "superlattice_before_relaxing": {"cell_A": [[8.323, 0.0, 0.0], [0.0, 11.77, 0.0], [0.0, 0.0, 33.269]], "symbols": ["Al", "Sb", "Ga", "As", "Ga", "As", "Ga", "As", "Ga", "Sb", "Ga", "As", "Ga", "P", "Ga", "Sb", "Ga", "As", "Ga", "As", "Ga", "As", "Ga", "Sb", "Ga", "Sb", "Ga", "Sb", "Ga", "As", "Ga", "Sb", "Al", "Sb", "Ga", "As", "Ga", "As", "Ga", "As", "Ga", "Sb", "Ga", "As", "Ga", "P", "Ga", "Sb", "Ga", "As", "Ga", "As", "Ga", "As", "Ga", "Sb", "Ga", "Sb", "Ga", "Sb", "Ga", "As", "Ga", "Sb", "Mg", "S", "Mg", "Se", "Mg", "Se", "Mg", "Se", "Mg", "Se", "Mg", "Se", "Mg", "Se", "Mg", "Se", "Mg", "Se", "Mg", "Se", "Mg", "Se", "Mg", "Se", "Mg", "Se", "Mg", "Se", "Mg", "Se", "Mg", "Se", "Mg", "S", "Mg", "Se", "Mg", "Se", "Mg", "Se", "Mg", "Se", "Mg", "Se", "Mg", "Se", "Mg", "Se", "Mg", "Se", "Mg", "Se", "Mg", "Se", "Mg", "Se", "Mg", "Se", "Mg", "Se", "Mg", "Se", "Mg", "Se"], "positions_A": [[0.119, 11.76, 0.91], [0.019, 1.517, 3.063], [2.145, 3.063, 3.088], [2.088, 4.404, 0.982], [8.322, 0.101, 5.266], [0.033, 1.535, 7.245], [2.087, 2.951, 7.213], [2.087, 4.405, 5.203], [0.007, 5.803, 0.908], [0.038, 7.318, 3.069], [2.082, 8.938, 2.967], [2.097, 10.31, 0.947], [0.108, 5.895, 5.292], [0.036, 7.289, 7.245], [2.055, 8.698, 7.288], [2.09, 10.321, 5.19], [4.064, 0.062, 0.993], [4.123, 1.536, 3.049], [6.154, 2.976, 2.975], [6.234, 4.402, 0.966], [4.156, 0.171, 5.166], [4.132, 1.532, 7.233], [6.238, 2.855, 7.297], [6.234, 4.411, 5.187], [4.157, 5.776, 0.927], [4.124, 7.312, 3.065], [6.241, 8.824, 3.096], [6.234, 10.305, 0.973], [4.051, 5.872, 5.26], [4.133, 7.298, 7.242], [6.279, 8.596, 7.216], [6.23, 10.315, 5.217], [0.119, 11.76, 9.143], [0.019, 1.517, 11.297], [2.145, 3.063, 11.322], [2.088, 4.404, 9.216], [8.322, 0.101, 13.5], [0.033, 1.535, 15.479], [2.087, 2.951, 15.446], [2.087, 4.405, 13.436], [0.007, 5.803, 9.142], [0.038, 7.318, 11.303], [2.082, 8.938, 11.201], [2.097, 10.31, 9.18], [0.108, 5.895, 13.526], [0.036, 7.289, 15.478], [2.055, 8.698, 15.522], [2.09, 10.321, 13.424], [4.064, 0.062, 9.226], [4.123, 1.536, 11.282], [6.154, 2.976, 11.208], [6.234, 4.402, 9.2], [4.156, 0.171, 13.399], [4.132, 1.532, 15.466], [6.238, 2.855, 15.531], [6.234, 4.411, 13.42], [4.157, 5.776, 9.161], [4.124, 7.312, 11.298], [6.241, 8.824, 11.33], [6.234, 10.305, 9.206], [4.051, 5.872, 13.494], [4.133, 7.298, 15.475], [6.279, 8.596, 15.449], [6.23, 10.315, 13.45], [0.0, 0.079, 17.577], [8.323, 1.465, 19.622], [2.011, 2.893, 19.627], [2.071, 4.378, 17.533], [8.323, 0.043, 21.649], [0.0, 1.456, 23.805], [2.077, 2.946, 23.814], [2.066, 4.397, 21.705], [0.0, 5.871, 17.512], [0.0, 7.35, 19.606], [2.082, 8.833, 19.614], [2.067, 10.324, 17.528], [0.0, 5.909, 21.72], [8.323, 7.356, 23.826], [2.08, 8.845, 23.828], [2.072, 10.306, 21.711], [4.161, 0.023, 17.522], [4.161, 1.484, 19.623], [6.311, 2.893, 19.627], [6.251, 4.378, 17.533], [4.161, 0.013, 21.716], [4.161, 1.472, 23.814], [6.246, 2.946, 23.814], [6.257, 4.397, 21.705], [4.161, 5.86, 17.52], [4.161, 7.344, 19.609], [6.241, 8.833, 19.614], [6.256, 10.324, 17.528], [4.161, 5.869, 21.704], [4.161, 7.342, 23.817], [6.243, 8.844, 23.828], [6.25, 10.306, 21.711], [0.0, 0.079, 25.978], [8.323, 1.465, 28.023], [2.011, 2.893, 28.028], [2.071, 4.378, 25.933], [8.323, 0.043, 30.05], [0.0, 1.456, 32.206], [2.077, 2.946, 32.215], [2.066, 4.397, 30.106], [0.0, 5.871, 25.913], [0.0, 7.35, 28.007], [2.082, 8.833, 28.014], [2.067, 10.324, 25.928], [0.0, 5.909, 30.121], [8.323, 7.356, 32.227], [2.08, 8.845, 32.229], [2.072, 10.306, 30.112], [4.161, 0.023, 25.923], [4.161, 1.484, 28.024], [6.311, 2.893, 28.028], [6.251, 4.378, 25.933], [4.161, 0.013, 30.116], [4.161, 1.472, 32.215], [6.246, 2.946, 32.215], [6.257, 4.397, 30.106], [4.161, 5.86, 25.921], [4.161, 7.344, 28.009], [6.241, 8.833, 28.015], [6.256, 10.324, 25.928], [4.161, 5.869, 30.105], [4.161, 7.342, 32.218], [6.243, 8.844, 32.229], [6.25, 10.306, 30.112]]}, "superlattice_after_relaxing": {"cell_A": [[8.323, 0.0, 0.0], [0.0, 11.77, 0.0], [0.0, 0.0, 33.269]], "symbols": ["Al", "Sb", "Ga", "As", "Ga", "As", "Ga", "As", "Ga", "Sb", "Ga", "As", "Ga", "P", "Ga", "Sb", "Ga", "As", "Ga", "As", "Ga", "As", "Ga", "Sb", "Ga", "Sb", "Ga", "Sb", "Ga", "As", "Ga", "Sb", "Al", "Sb", "Ga", "As", "Ga", "As", "Ga", "As", "Ga", "Sb", "Ga", "As", "Ga", "P", "Ga", "Sb", "Ga", "As", "Ga", "As", "Ga", "As", "Ga", "Sb", "Ga", "Sb", "Ga", "Sb", "Ga", "As", "Ga", "Sb", "Mg", "S", "Mg", "Se", "Mg", "Se", "Mg", "Se", "Mg", "Se", "Mg", "Se", "Mg", "Se", "Mg", "Se", "Mg", "Se", "Mg", "Se", "Mg", "Se", "Mg", "Se", "Mg", "Se", "Mg", "Se", "Mg", "Se", "Mg", "Se", "Mg", "S", "Mg", "Se", "Mg", "Se", "Mg", "Se", "Mg", "Se", "Mg", "Se", "Mg", "Se", "Mg", "Se", "Mg", "Se", "Mg", "Se", "Mg", "Se", "Mg", "Se", "Mg", "Se", "Mg", "Se", "Mg", "Se", "Mg", "Se"], "positions_A": [[0.103, 11.851, 0.951], [0.019, 1.684, 3.055], [2.146, 3.228, 3.15], [2.1, 4.478, 1.032], [8.32, 0.255, 5.26], [0.029, 1.686, 7.253], [2.086, 3.104, 7.247], [2.086, 4.57, 5.248], [0.0, 5.796, 1.09], [0.039, 7.49, 3.095], [2.075, 9.121, 2.948], [2.11, 10.477, 0.927], [0.107, 6.057, 5.314], [0.032, 7.45, 7.263], [2.051, 8.856, 7.308], [2.084, 10.467, 5.201], [4.079, 0.145, 1.17], [4.121, 1.707, 3.116], [6.149, 3.132, 2.996], [6.219, 4.485, 0.957], [4.157, 0.307, 5.201], [4.133, 1.683, 7.252], [6.237, 3.014, 7.313], [6.234, 4.572, 5.204], [4.158, 5.841, 1.031], [4.121, 7.498, 3.065], [6.245, 9.0, 3.069], [6.218, 10.43, 0.913], [4.052, 6.038, 5.265], [4.133, 7.457, 7.257], [6.28, 8.759, 7.242], [6.234, 10.459, 5.223], [0.114, 11.92, 9.165], [0.023, 1.673, 11.328], [2.145, 3.23, 11.347], [2.086, 4.564, 9.242], [8.324, 0.265, 13.546], [0.022, 1.609, 15.569], [2.079, 2.975, 15.364], [2.089, 4.571, 13.472], [0.005, 5.959, 9.149], [0.04, 7.465, 11.31], [2.078, 9.09, 11.224], [2.091, 10.468, 9.203], [0.101, 6.061, 13.54], [0.022, 7.455, 15.468], [2.049, 8.762, 15.438], [2.095, 10.494, 13.439], [4.062, 0.212, 9.239], [4.12, 1.701, 11.275], [6.156, 3.13, 11.231], [6.236, 4.557, 9.221], [4.155, 0.352, 13.378], [4.14, 1.605, 15.472], [6.244, 2.903, 15.445], [6.231, 4.581, 13.442], [4.158, 5.933, 9.181], [4.118, 7.459, 11.331], [6.241, 8.965, 11.385], [6.232, 10.455, 9.253], [4.057, 6.054, 13.558], [4.143, 7.428, 15.57], [6.278, 8.731, 15.438], [6.224, 10.497, 13.492], [0.004, -0.039, 17.585], [8.324, 1.319, 19.648], [2.017, 2.732, 19.573], [2.057, 4.293, 17.501], [8.326, -0.087, 21.664], [0.003, 1.315, 23.812], [2.078, 2.799, 23.786], [2.074, 4.228, 21.665], [0.002, 5.854, 17.434], [-0.001, 7.199, 19.622], [2.08, 8.673, 19.623], [2.055, 10.165, 17.526], [0.002, 5.726, 21.707], [8.325, 7.199, 23.804], [2.075, 8.701, 23.797], [2.069, 10.171, 21.697], [4.158, -0.113, 17.438], [4.162, 1.313, 19.584], [6.308, 2.73, 19.605], [6.27, 4.284, 17.542], [4.16, -0.132, 21.696], [4.16, 1.319, 23.807], [6.247, 2.794, 23.798], [6.25, 4.231, 21.687], [4.164, 5.764, 17.554], [4.164, 7.205, 19.669], [6.245, 8.68, 19.623], [6.268, 10.158, 17.521], [4.161, 5.71, 21.73], [4.161, 7.202, 23.817], [6.249, 8.696, 23.783], [6.256, 10.177, 21.693], [0.003, -0.092, 25.956], [8.324, 1.312, 27.984], [2.019, 2.725, 27.975], [2.073, 4.235, 25.903], [8.331, -0.103, 30.001], [0.024, 1.382, 32.137], [2.091, 2.914, 32.236], [2.064, 4.229, 30.044], [0.002, 5.735, 25.905], [0.001, 7.204, 28.006], [2.085, 8.685, 27.985], [2.069, 10.165, 25.902], [0.009, 5.732, 30.103], [8.352, 7.186, 32.237], [2.093, 8.761, 32.232], [2.069, 10.159, 30.074], [4.16, -0.138, 25.913], [4.163, 1.313, 28.025], [6.306, 2.73, 27.978], [6.252, 4.238, 25.907], [4.157, -0.142, 30.141], [4.142, 1.391, 32.239], [6.235, 2.874, 32.212], [6.262, 4.236, 30.046], [4.161, 5.717, 25.908], [4.163, 7.199, 27.993], [6.241, 8.685, 27.944], [6.256, 10.172, 25.874], [4.156, 5.684, 30.054], [4.128, 7.171, 32.157], [6.23, 8.643, 32.079], [6.256, 10.169, 30.016]]}, "run_times": ["r²SCAN+rVV10 relaxation of a strained layer in VASP, 2 runs (32 atoms): 1,009 to 3,019 s each on 16 vCPUs (AMD EPYC).", "r²SCAN and HSE06 levels of a strained layer in VASP, 2 runs (32 atoms): 881 to 3,562 s each on 16 vCPUs (AMD EPYC).", "r²SCAN levels of a strained layer, without and with spin–orbit coupling, in VASP, 2 runs (32 atoms): 445 to 527 s each on 16 vCPUs (AMD EPYC, Intel Xeon).", "r²SCAN relaxation of the superlattice in VASP (128 atoms): 3,605 s on 60 vCPUs (Intel Xeon)."]}